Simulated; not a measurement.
{"step": "Ru(C2H5)(CO)2* → Ru(CO)2* + C2H5*", "face": "Ru(10-11)", "about": "Part of a network of reactions for the thermal atomic layer deposition of Ru on itself. The slab was cut from the crystal at rev-vdW-DF2's lattice (a = 2.711, c = 4.276 Å), and is 6.5 Å thick, with its lowest 50% of atoms held. In rev-vdW-DF2 its surface energy is 10% above that of the lowest face that was tried, (0001). In rev-vdW-DF2's tests of this slab with Cl, CO and an adatom, a finer k-mesh than the energies' moved an energy of adsorption by up to 0.02 eV (1.0%), a wider cell (where the site was the same) by 0.008 eV (0.4%), and more held layers by 0.09 eV (4.8%), where the percentages are of those energies' mean size.", "method": "Plane-wave PAW DFT in our DFT code. rev-vdW-DF2 made the structures and vibrations, from starts that learned potentials proposed, and r²SCAN+rVV10, optB88-vdW and RPBE are single points on those structures. optB88-vdW is close kin to rev-vdW-DF2, so their agreement shows little, and RPBE has no dispersion, so it binds large fragments too weakly. A star marks what is adsorbed. Each fragment is alone in its cell on a clean face, where a film that grows is crowded and rough. Energies are electronic, with no zero-point energy unless they say so. The slab is Ru56, with its lowest 28 atoms held, in a cell of 0.93 nm² by 25 Å, with a dipole correction. Its k-mesh is 2×2 shifted for structures and 3×3 for energies, which are extrapolated from a Gaussian smearing of 0.2 eV. Each energy had a search for lower electronic states. rev-vdW-DF2's also tested for a magnet, and the other methods have spin only where it found one. Wavenumbers are with the slab held still, so by the reduced mass the stretch of a bond to one of its atoms is too low, by up to about half where that atom is much the lighter. Reactants and products are each at their lowest found, and apart, from runs that aren't among those timed here. Atoms count as bonded within 1.22 times the sum of their covalent radii plus 0.1 Å, and hollows of different stacking aren't told apart.", "search": "The learned potential PET-MAD began 18 scans and 40 guesses with the bonds half made, and refined the lowest, which it also tried at 24 other places. Another learned potential climbed from 32 copies of the lowest tops. A second search began from a low pose of Ru(C2H5)(CO)2* that DFT had relaxed. DFT tried 4 of the lowest paths, and a lower one may exist. Moves between sites and conformers are taken to be faster than the step. One calculator jumped between all these structures, which is the likely cause of any warning on its trajectory's energy.", "known_errors": ["Against 15 barriers of small molecules on Ru, Rh, Ir and NiAl, derived from measurements (three are those of functionals that match molecular beams, one of them RPBE), the mean absolute error was 0.41 eV (46% of the mean size) in rev-vdW-DF2, 0.50 (55%) in r²SCAN+rVV10, 0.35 (39%) in optB88-vdW and 0.16 (18%) in RPBE. On average rev-vdW-DF2 put the 7 from the gas 0.56 eV (77%) too low, the 5 splittings on the surface 0.29 eV (31%) too low and the 3 recombinations 0.28 eV (22%) too high. In rev-vdW-DF2, 29 differences between them of over 0.2 eV (0.87 on average) were 58% off, and 86% had the right sign. So rev-vdW-DF2 missed our pass mark (0.2 eV and 25%, with differences under 50% off and 85% right in sign). RPBE met it. Trends between faces are barely tested. No measured case had a halogen, a precursor or a large ligand, or was on Mo or a silicide.", "In all 26 whole reactions that were checked against tabulated enthalpies (of metal halides, carbonyls and RuO₄), all four methods put the way from the gaseous precursor to the film too far uphill, by a mean 1.6 to 1.9 eV a molecule (47% to 57% of the mean size). Their spread doesn't show this error, and how it's shared among the steps is unknown.", "A random 162 steps were searched again on PET-MAD alone, about three times as hard and from another seed. In rev-vdW-DF2 its top was over 0.1 eV lower (about 14% of a typical barrier) in 24, and that much higher in 11. Only 10 of the lower ones were converged saddles that lead to the products, and those were at most 0.5 eV lower.", "As a test of the program alone, VASP made r²SCAN+rVV10 single points on the same structures for 1099 steps of smaller fragments without spin. Its barriers differed from our DFT code's by a mean 0.004 eV (0.6% of their mean size), and by at most 0.03."], "outcome": "The top is a saddle that was converged on DFT's forces, with a negative curvature along its mode. DFT relaxations from its two sides gave the structures before and after it. Those could stop at 0.05 eV/Å, so either may be a shelf and no true minimum.", "top_above_the_reactants_eV": {"rev-vdW-DF2": 0.58, "r²SCAN+rVV10": 0.64, "optB88-vdW": 0.52, "RPBE": 0.55, "range": "0.12 eV, 21% of their mean size (0.12 eV without RPBE)"}, "reaction_energy_eV": {"rev-vdW-DF2": -0.23, "r²SCAN+rVV10": -0.28, "optB88-vdW": -0.12, "RPBE": -0.01, "range": "0.27 eV, 169% of their mean size (0.16 eV without RPBE)", "signs": "too near zero to tell"}, "rates": {"about": "By transition-state theory, at kT/h over the highest in free energy of the top and the two sides, with no tunnelling, diffusion or count of equivalent paths. Where two fragments meet, a constant is per site, and is to be multiplied by both coverages. The adsorbate's atoms vibrate harmonically on a rigid slab, with imaginary modes and those under 50 cm⁻¹ raised to that, which understates the entropy of what is loosely bound.", "°C": [200, 300, 400], "forward": {"rev-vdW-DF2_zero_point_change_to_the_top_eV": -0.08, "rev-vdW-DF2_prefactor_over_the_top_at_300_°C_per_s": "2.7e+13", "log10_rate_constant_per_s": {"rev-vdW-DF2": [8.1, 9.1, 9.8], "r²SCAN+rVV10": [7.5, 8.5, 9.3], "optB88-vdW": [8.7, 9.6, 10.2], "RPBE": [8.4, 9.3, 10.0], "range": [1.2, 1.1, 0.9], "range_without_RPBE": [1.2, 1.1, 0.9]}}, "backward": {"rev-vdW-DF2_zero_point_change_to_the_top_eV": -0.01, "rev-vdW-DF2_prefactor_over_the_top_at_300_°C_per_s": "2.9e+13", "log10_rate_constant_per_s": {"rev-vdW-DF2": [4.9, 6.5, 7.5], "r²SCAN+rVV10": [3.8, 5.5, 6.7], "optB88-vdW": [6.7, 7.9, 8.7], "RPBE": [7.6, 8.6, 9.4], "range": [3.8, 3.1, 2.7], "range_without_RPBE": [2.9, 2.4, 2.0]}}}, "in_rev-vdW-DF2": {"apart": {"Ru(C2H5)(CO)2*": "Ru to 4 Ru; C to 3 Ru (×2); O to 1 Ru", "Ru(CO)2*": "Ru to 4 Ru; C to 3 Ru (×2); O to 1 Ru", "C2H5*": "C to 3 Ru; H to 1 Ru (×2)"}, "along_the_path": {"before": {"eV_against_the_top_on_the_structures_mesh": -0.2, "parting_Ru1–C2_Å": 2.4, "bonded": "Ru to 4 Ru; C to 1 Ru; C to 3 Ru; O to 1 Ru"}, "top": {"eV_against_the_top_on_the_structures_mesh": 0.0, "parting_Ru1–C2_Å": 2.92, "bonded": "Ru to 4 Ru; C to 1 Ru; H to 1 Ru; C to 3 Ru; O to 1 Ru"}, "after": {"eV_against_the_top_on_the_structures_mesh": -0.14, "parting_Ru1–C2_Å": 3.4, "bonded": "Ru to 4 Ru; C to 2 Ru; H to 1 Ru (×2); C to 3 Ru; O to 1 Ru"}}, "at_the_top": {"bonds_to_the_slab_Å": {"Ru1–Ru(s)": [2.5, 2.6, 2.69, 2.77], "C2–Ru(s)": [2.13], "H6–Ru(s)": [2.0], "C9–Ru(s)": [2.16, 2.28, 2.29], "O10–Ru(s)": [2.18]}, "own_bonds_Å": {"C2–C5": 1.52, "C5–H6": 1.14, "Ru1–C9": 1.95, "C9–O10": 1.25, "Ru1–C11": 1.9, "C11–O12": 1.16}, "bader_charge_e": -0.77, "bader_charges_e": {"Ru1": 0.37, "C2": -0.23, "C5": -0.0, "C9": 0.39, "O10": -1.06, "C11": 0.86, "O12": -1.11}, "work_function_eV": {"clean": 5.2, "with_it": 5.03}, "d_band_centre_of_the_bonded_atoms_when_clean_eV": -1.38, "largest_move_of_a_slab_atom_Å": 0.13, "wavenumbers_cm-1": "177i 42 49 101 106 120 129 138 152 221 268 282 324 346 387 416 418 451 460 485 831 926 977 1108 1136 1311 1321 1380 1406 1478 1944 2496 2642 2676 2918 3026", "structure_Å": "Ru1 0.00 0.00 1.71; C2 -2.01 2.10 1.95; H3 -3.13 2.18 1.98; H4 -1.84 1.20 2.60; C5 -1.37 3.33 2.58; H6 -1.51 4.30 1.98; H7 -0.29 3.21 2.75; H8 -1.86 3.62 3.53; C9 1.93 0.17 1.46; O10 3.00 0.11 2.11; C11 -0.21 -1.34 3.04; O12 -0.30 -2.20 3.82; Ru(s) 1.39 1.43 -0.21; Ru(s) 1.38 -1.28 -0.22; Ru(s) -1.26 1.55 0.03; Ru(s) -1.28 -1.37 0.05; Ru(s) -1.26 4.19 0.00; Ru(s) 3.73 0.08 0.05"}}, "run_times": ["a search for a fragment's poses with the learned potential PET-MAD (68 atoms): 513 s on 16 vCPUs (AMD EPYC).", "a search for a step's saddles with the learned potential PET-MAD, 2 runs (68 atoms): 986 to 3,126 s each on 16 vCPUs (AMD EPYC, Intel Xeon).", "rev-vdW-DF2 search for a saddle and its ends in our DFT code, with the learned potential PET-MAD choosing the steps, 3 runs (68 atoms): 315 to 1,009 s each on 16 vCPUs (AMD EPYC, Intel Xeon).", "rev-vdW-DF2 relaxation of a slab in our DFT code (56 atoms): 27 s on 16 vCPUs (AMD EPYC).", "rev-vdW-DF2 single point on a slab in our DFT code, with a search for lower electronic states, 3 runs (56 to 68 atoms): 19 to 386 s each on 16 vCPUs (AMD EPYC, Intel Xeon).", "r²SCAN+rVV10 single point on a slab in our DFT code, with a search for lower electronic states, 2 runs (56 to 68 atoms): 107 to 142 s each on 16 vCPUs (AMD EPYC).", "optB88-vdW single point on a slab in our DFT code, with a search for lower electronic states, 2 runs (56 to 68 atoms): 49 to 68 s each on 16 vCPUs (AMD EPYC, Intel Xeon).", "RPBE single point on a slab in our DFT code, with a search for lower electronic states, 2 runs (56 to 68 atoms): 29 to 45 s each on 16 vCPUs (AMD EPYC).", "searches for saddles and their ends with a learned potential, and not DFT (68 atoms): 33 s on one shared H100.", "rev-vdW-DF2 force constants of an adsorbate by finite differences in our DFT code, 2 runs (68 atoms): 629 to 1,172 s each on 16 vCPUs (Intel Xeon)."]}